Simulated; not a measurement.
{"formula": "In2S3", "space_group": "I4_1/amd", "property": "point defect", "of": {"defect": "S vacancy", "site": ["S", "16h", 0, 0.0066, 0.7493]}, "method": {"name": "HSE06 supercell at one k-point, with the atoms held where r²SCAN left them after a search in PBEsol, and corrected for its size", "program": "VASP 6.6.1, with our DFT code for the band gap and the permittivities, and pydefect 0.10.1 for the correction", "known_error": "Seven anion vacancies' levels were 0.5 eV from measured ones on average."}, "notes": ["Only the nearest neighbours are listed, so longer bonds may be left out.", "The remaining notes are on the crystal's structure and ground state.", "The gap in r²SCAN is typically 20 to 30% too narrow, by our tests."], "caution": "Some of these results are doubtful; see the notes after them.", "values": {"host_band_gap_eV": 1.87, "stable_charges": null, "transition_levels": [{"charges": "+2/0", "above_valence_band_eV": null, "below_conduction_band_eV": null}]}, "structure": {"origin_choice": 2, "cell": {"a": 7.678, "c": 32.653}, "sites": [["In", "8c", 0, 0, 0], ["In", "8e", 0, 0.25, 0.2045], ["In", "16h", 0, 0.018, 0.6679], ["S", "16h", 0, 0.0066, 0.7493], ["S", "16h", 0, 0.0118, 0.0778], ["S", "16h", 0, 0.0217, 0.4129]], "relaxed_in": "r²SCAN", "starting_structure": "a measured one from the Crystallography Open Database"}, "ground_state": {"method": "r²SCAN", "program": "our DFT code", "energy_above_hull_meV_per_atom": 0, "magnetic_order": "none"}, "notes_on_the_results": {"notes": ["Charges from +2 to 0 were calculated, in a supercell of 80 atoms whose images lie 10.9 Å apart. There, at one mean-value k-point, away from Γ, VASP relaxed ten defect structures with PBEsol, and then, with r²SCAN, the best at each charge that the defect held. A relaxation stops, often at its first step in the second functional, once it is predicted to gain under 4 meV more in the first or 8 meV in the second, and that gain is counted. One that runs out of steps may have up to 50 meV left. The size correction (after Kumagai and Oba) uses a static permittivity of 12.2 to 12.8 by axis. Of three sites it is on the one that is lowest at a charge of +2, by 0.14 and 0.85 eV in PBEsol. Its other charges were started only there, and on another site its levels may differ.", "VASP then ran HSE06 on four of the defect's structures and on the perfect cell, with the atoms held. Those are the states that were stable in r²SCAN or might become so, and the hybrid hasn't tested any other charge. The valence-band top is the perfect cell's highest level, moved by r²SCAN's step from its k-point to the true top, and the gap of 1.9 eV is HSE06's by our DFT code.", "As the Fermi level rises through the gap, the defect's charge seems to go from +2 to 0. (+2/0) isn't settled: at a charge of +1, the study in r²SCAN, with self-interaction taken out, traps its electron, and the hybrid binds it less than that study does, and by under 0.6 eV if at all, on a structure from that study. Whatever that state's energy, the charges +2 and 0 cross 1.53 eV above the valence-band top and 0.34 eV below the conduction-band bottom. The charge of 0 may not be stable at all, since the state at a charge of +1 may lie lower. No negative state was found to be stable in the gap.", "Counting from the valence-band top, the study from r²SCAN's energies, in the same gap, has (+2/+1) at 1.46 eV; (+1/0) at 1.56 eV. That study's energy at a charge of +1 isn't plain r²SCAN's, whose self-interaction tends to spread a carrier. The trapped electron's energy is taken from its orbital, as calculated in the same structure without that carrier. Not all of that study's levels are settled.", "At a charge of +2, one In atom nearby moves 2.3 Å away from the site, and then has 6 S at 2.63 to 2.74 Å. At a charge of 0, its 4 nearest In (at first 2.48 to 2.68 Å away) move by up to 0.2 Å outwards and 0.8 Å inwards.", "With self-interaction taken out, the study in r²SCAN traps an electron 0.41 eV from the conduction-band bottom, at a charge of +1. Methods can differ by half an eV or more on such a carrier, even on one structure.", "No run was made at a negative charge, since the search stops where PBEsol shows no level of the defect's own for more electrons, so such a state isn't ruled out.", "These further numbers aren't settled. A state at a charge of +1 isn't counted, since a carrier is bound less than in r²SCAN with its self-interaction taken out. If it is counted, then by HSE06's own states, at +2, +1 and 0, the metastable (+2/+1) lies 0.20 eV below the conduction-band bottom.", "The study in r²SCAN has these doubts, which the hybrid hasn't tested. With the Fermi level at the valence-band top, In on S's site and a distant vacancy of In together cost 0.9 eV less, so there this vacancy may turn into such a pair."]}, "run_times": {"this_property": ["Our DFT code, r²SCAN single point (40 atoms, 9 k-points): 25 s on 4 vCPUs (Intel Xeon Platinum 8259CL).", "Our DFT code, HSE06 single point with band energies (40 atoms, 9 k-points, bands at 1 k-point): 75 s on 32 vCPUs (AMD EPYC).", "Our DFT code, r²SCAN single point with band energies (40 atoms, 25 k-points, bands at 4 k-points): 55 s on 4 vCPUs (Intel Xeon Platinum 8259CL).", "Our DFT code, r²SCAN DFPT Γ-point phonons, permittivity and Born charges with their ground state (40 atoms, 25 k-points, further k-points of its own for the field's response): 10 s on one H100 GPU.", "pydefect, finite-size charge corrections, 15 runs: 2 to 4 s each on 4 vCPUs, summing to 40 s.", "Its runs, timed or not, include those on the perfect crystal, and the semilocal search for the defect's structures."]}}